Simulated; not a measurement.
{"formula": "Fe2TiSi", "space_group": "Fm-3m", "property": "point defect", "of": {"defect": "Sb on Si's site"}, "method": {"name": "r²SCAN supercell at one k-point, searched from several starting structures in PBEsol, corrected for its size, and set against HSE06's band edges", "program": "VASP 6.6.1, with our DFT code for the band edges and the permittivity, and pydefect 0.10.1 for the correction", "known_error": "Twenty donors' levels were 0.15 eV from measured ones on average, but the seven deeper than 0.1 eV were 0.4 off and the worst 1.4; formation energies were 0.5 eV off for Schottky and Frenkel pairs, nearly all in halides, and a like calculation of neutral oxygen vacancies was 0.8 eV off."}, "notes": ["Charges from +1 to −1 were calculated, in a supercell of 64 atoms whose images lie 9.8 Å apart. There, at one mean-value k-point, away from Γ, VASP relaxed eight defect structures with PBEsol, and then, with r²SCAN, the best at each charge that the defect held. A relaxation stops, often at its first step in the second functional, once it is predicted to gain under 4 meV more in the first or 8 meV in the second, and that gain is counted. One that runs out of steps may have up to 50 meV left. The size correction (after Kumagai and Oba) uses a static permittivity of 49.", "Only the nearest neighbours are listed, so longer bonds may be left out. HSE06 may make the gap of a non-magnetic compound of Fe far too wide, as it does pyrite's by over 1 eV, so levels may lie nearer one edge or both than is given. The edges' error also passes into the formation energies of charged states, and of those with a shallow or localised carrier.", "The remaining notes are on the crystal's structure and ground state.", "In an intermetallic compound, boride, carbide or silicide of a transition metal, the gap in r²SCAN can be too wide as well as too narrow."], "structure": {"cell": {"a": 5.644}, "sites": [["Fe", "8c", 0.25, 0.25, 0.25], ["Ti", "4a", 0, 0, 0], ["Si", "4b", 0.5, 0.5, 0.5]], "relaxed_in": "r²SCAN", "starting_structure": "a calculated one from the Materials Cloud three-dimensional crystals database, as copied in the data set Massive Atomic Diversity"}, "values": {"host_band_gap_eV": 1.93, "stable_charges": [1, 0], "transition_levels": [{"charges": "+1/0", "above_valence_band_eV": 1.92, "below_conduction_band_eV": 0.01, "kind": "shallow donor"}], "formation_energy_with_fermi_level_at_valence_band_top_eV": {"+1": 0.64, "0": 2.57}, "formation_energy_with_fermi_level_in_mid_gap_eV": 1.61, "growth_for_these_energies": {"favours_the_defect": "most", "chemical_potentials_from_elements_at_0_K_eV": {"Sb": -0.12, "Si": -1.09}, "in_equilibrium_with": ["elemental Fe", "solid TiSb from the Materials Project"]}}, "ground_state": {"method": "r²SCAN", "program": "our DFT code", "energy_above_hull_meV_per_atom": 0, "magnetic_order": "none"}, "notes_on_the_results": {"notes": ["Aligned by the mean electrostatic potential, HSE06's valence-band top lies 0.52 eV below r²SCAN's, and its conduction-band bottom 0.64 eV above r²SCAN's, whose gap is 0.77 eV with the supercell's settings. Unless it is said below, a deep level stays put while those edges move, so its depth changes by that edge's shift.", "The level (+1/0) is shallow: no deeper state of its electron was found by a search that began in PBEsol, and a hydrogen-like model with a calculated band mass of 1.3 free-electron masses binds it by under 0.01 eV.", "At a charge of +1, it has 8 Fe at 2.51 Å and 6 Ti at 2.87 Å, where Si had 8 Fe at 2.44 Å and 6 Ti at 2.82 Å.", "This method can miss carriers that trap themselves on low-spin Co in its oxides, so it may miss one on Fe here, and a shallow level may in truth be deep. At a charge of −1 the extra electrons spread widely from each of the search's usual starting structures that settled in PBEsol, whose conduction band lies too low. So three distorted starting structures were relaxed again at a k-point where that band lies 0.17 eV higher. None gave a settled structure with those electrons localised in the gap. A DX centre isn't ruled out."]}, "run_times": {"this_property": ["Our DFT code, r²SCAN single point (4 atoms, 6×6×6 k-mesh): 4 s on 4 vCPUs (AMD EPYC).", "Our DFT code, HSE06 single point with band energies (4 atoms, 7×7×7 k-mesh, bands at 1 k-point): 14 s on 16 vCPUs (AMD EPYC).", "Our DFT code, r²SCAN single point with band energies (4 atoms, 432 k-points, bands at 4 k-points): 4 s on 4 vCPUs (AMD EPYC).", "Our DFT code, r²SCAN DFPT Γ-point phonons, permittivity and Born charges with their ground state (4 atoms, 8×8×8 k-mesh, further k-points of its own for the field's response): 17 s on 4 vCPUs (AMD EPYC).", "pydefect, finite-size charge corrections, 7 runs: 2 s each on 4 vCPUs (AMD EPYC), summing to 14 s.", "Its runs, timed or not, include those on the perfect crystal, and any on an element, but not those behind its hull of competing phases."]}}